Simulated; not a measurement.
{"formula": "C13H14Cl2N2Pb", "space_group": "P2_1/m", "property": "spin–orbit splittings at the band edges", "method": {"name": "r²SCAN with spin–orbit coupling", "program": "dft", "known_error": "In our tests on 11 semiconductors with no atom heavier than tellurium, r²SCAN's split-off energies were typically 5% under the measured ones (in Carrier and Wei, arXiv:cond-mat/0403409), while its gaps are usually too narrow, and its spin splittings have had only one test against measurement (Sakano et al., arXiv:1205.3005)."}, "notes": ["The bands, and so the gap, were made self-consistent with spin–orbit coupling, with no atom moved.", "The crystal has an inversion, which with time reversal keeps every level twofold, so no band's spins are split.", "Coordinates of k are in the reciprocal axes of the conventional cell.", "The remaining notes are on the crystal's structure and ground state.", "Without spin–orbit coupling, the gap in r²SCAN+rVV10 of a halide of Tl or Pb is typically about 10% too narrow."], "caution": "The crystal's structure or ground state is in some doubt; see the notes after the results.", "values": {"r²SCAN_gap_without_the_coupling_eV": 3.23, "r²SCAN_gap_with_the_coupling_eV": 3.17, "valence_top_at": "near k = (0.25, 0, −0.25)", "conduction_bottom_at": "Γ", "valence_spin_splitting_meV": 0, "valence_spin_splitting_coefficient_α_eV_Å": 0, "conduction_spin_splitting_meV": 0, "conduction_spin_splitting_coefficient_α_eV_Å": 0}, "structure": {"cell": {"a": 4.168, "b": 15.192, "c": 11.113, "beta": 101.97}, "sites": [["N", "4f", 0.1415, 0.0779, 0.2365], ["H", "2e", 0.0789, 0.25, 0.8318], ["H", "2e", 0.9031, 0.25, 0.672], ["H", "4f", 0.0919, 0.5747, 0.9456], ["H", "4f", 0.1002, 0.5753, 0.4515], ["H", "4f", 0.3861, 0.1702, 0.6299], ["H", "4f", 0.3612, 0.0706, 0.9309], ["H", "4f", 0.3535, 0.0701, 0.4209], ["H", "4f", 0.5637, 0.1695, 0.7892], ["Pb", "2e", 0.2553, 0.25, 0.2272], ["C", "2e", 0.1342, 0.25, 0.7396], ["C", "4f", 0.0521, 0.5387, 0.8595], ["C", "4f", 0.0533, 0.544, 0.3617], ["C", "4f", 0.158, 0.0838, 0.7371], ["C", "4f", 0.2033, 0.0415, 0.8507], ["C", "4f", 0.1953, 0.0362, 0.3448], ["C", "4f", 0.3316, 0.1678, 0.7221], ["Cl", "2e", 0.6672, 0.25, 0.0407], ["Cl", "2e", 0.8634, 0.25, 0.4124]], "relaxed_in": "r²SCAN+rVV10", "starting_structure": "a measured one from the Crystallography Open Database"}, "ground_state": {"method": "r²SCAN+rVV10", "program": "dft", "energy_above_hull_meV_per_atom": 153, "magnetic_order": "none"}, "notes_on_the_results": {"notes": ["Without the coupling, neither edge is a threefold level that lies clear of the other bands, so no split-off energy is given.", "The remaining notes are on the crystal's structure and ground state.", "The crystal's relaxation moved far from the starting structure.", "Its volume ends 6% smaller than in the measured structure from which it began. The calculation leaves out thermal and zero-point expansion."]}, "run_times": {"this_property": ["r²SCAN single point, 2 runs (64 atoms): 10 s (16 k-points) and 19 s (60 k-points) on 16 vCPUs (AMD EPYC).", "r²SCAN single point with band energies, 3 runs (64 atoms, 16 k-points): from 13 s (bands at 10 k-points) to 20 s (bands at 45 k-points) on 16 vCPUs (AMD EPYC), summing to 48 s.", "r²SCAN+SOC single point with band energies (64 atoms, 16 k-points, with a search for the band edges over many further k-points): 29 s on 16 vCPUs (AMD EPYC).", "Together these used 28 vCPU-minutes."]}}